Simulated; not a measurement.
{"formula": "Sr2CaS3", "space_group": "Immm", "property": "lattice thermal conductivity", "of": {"temperature_K": 300}, "method": {"name": "the phonons' Boltzmann equation with three-phonon, four-phonon and isotope scattering, and wave-like tunnelling between branches, on forces from r²SCAN+rVV10", "program": "The DFT code, phono3py 4.13 and FourPhonon 1.3, with our own scripts for the force constants", "known_error": "In our test of r²SCAN near 300 K on 44 crystals that are bonded in three dimensions, it lay typically 13% above single crystals' measured values and 50% above polycrystals', and one in ten was off by a factor of 2."}, "notes": ["Sr and Ca are ordered here on sites with like surroundings, over which a real sample may mix them at random. The conductivity is the ordered model's. Scattering by disorder is left out, so the disordered alloy's may be several times lower, above all where it mixes unlike masses.", "The conductivity is a mean over directions, for the perfect lattice as it is at 0 K, whether or not that survives to this temperature.", "The force constants were fitted to the forces in 156 randomly displaced supercells, with Born charges found by perturbation theory with r²SCAN.", "The strongest bonds set the cubic forces' share, which says little of a loosely held atom.", "The carriers' medians are weighted by the heat that each mode carries, and that of the free path needn't be the product of the other two. These medians follow whichever modes still carry the heat, so more scattering can raise them.", "Branches are counted from the lowest at each wavevector.", "The phonons' mesh has 2,210 wavevectors, and a listed mode's share of the heat is that of all its equivalent wavevectors together. The modes nearest Γ also stand for the longer waves that the mesh misses, so their shares, and those of the lowest frequencies, depend on the mesh.", "Tunnelling between branches is in the conductivity, and is left out of the shares of the heat and of the medians.", "The grains' walls are taken to scatter every phonon. The values by axis within one grain include tunnelling.", "An element's sites are numbered in the order in which the structure lists them.", "Wavevectors q are in the reciprocal axes of the conventional cell.", "The remaining notes are on the crystal's structure and ground state.", "The gap in r²SCAN+rVV10 is typically 20 to 30% too narrow, by our tests."], "caution": "The crystal's structure or ground state is in some doubt; see the notes after the results.", "structure": {"cell": {"a": 4.169, "b": 5.921, "c": 12.529}, "sites": [["Sr", "4i", 0, 0, 0.3328], ["Ca", "2a", 0, 0, 0], ["S", "2d", 0.5, 0, 0.5], ["S", "4j", 0.5, 0, 0.1589]], "relaxed_in": "r²SCAN+rVV10", "starting_structure": "a calculated one from the Alexandria database"}, "values": {"conductivity_W_per_m_K": 9.2, "conductivity_by_axis_W_per_m_K": {"a": 10, "b": 9.7, "c": 7.9}, "isotopically_pure_conductivity_W_per_m_K": 9.3, "conductivity_in_100_nm_grains_W_per_m_K": 5.2, "conductivity_by_axis_within_one_100_nm_grain_W_per_m_K": {"a": 6.1, "b": 5.5, "c": 3.9}, "frequency_below_which_heat_is_carried_in_100_nm_grains_cm-1": {"50%": 91, "90%": 168}, "percent_of_heat_by_the_lowest_three_branches_in_100_nm_grains": 64, "lattice_thermal_diffusivity_mm2_per_s": 6.1, "isochoric_heat_capacity_MJ_per_m3_K": 1.51, "heat_carriers": {"median_free_path_nm": 47, "median_speed_km_per_s": 2.8, "median_lifetime_ps": 16, "percent_of_heat_capacity_that_carries_half_the_heat": 1.5}, "frequency_below_which_heat_is_carried_cm-1": {"50%": 62, "90%": 144}, "percent_of_heat_by_frequency_cm-1": {"0 to 20": 12, "20 to 40": 23, "40 to 60": 14, "60 to 80": 14, "80 to 100": 12, "100 to 120": 10, "120 to 140": 5, "140 to 160": 4, "160 to 180": 2, "over 180": 5}, "percent_of_heat_by_branch": {"1": 41, "2": 20, "3": 18, "4": 4, "5": 3, "6": 3, "7 to 18": 12}, "modes_that_carry_the_most_heat": [{"branch": 1, "at": "q = (1/17, 0, 0)", "equivalent_wavevectors": 2, "frequency_cm-1": 14, "speed_km_per_s": 3.0, "lifetime_ps": 750, "percent_of_heat": 3.1}, {"branch": 1, "at": "q = (0, 0, 1/5)", "equivalent_wavevectors": 2, "frequency_cm-1": 16, "speed_km_per_s": 3.0, "lifetime_ps": 580, "percent_of_heat": 2.9}, {"branch": 1, "at": "q = (1/17, 1/13, 1/5)", "equivalent_wavevectors": 8, "frequency_cm-1": 25, "speed_km_per_s": 2.9, "lifetime_ps": 220, "percent_of_heat": 2.9}, {"branch": 2, "at": "q = (0, 1/13, 0)", "equivalent_wavevectors": 2, "frequency_cm-1": 13, "speed_km_per_s": 2.9, "lifetime_ps": 780, "percent_of_heat": 2.9}, {"branch": 1, "at": "q = (0, 1/13, 0)", "equivalent_wavevectors": 2, "frequency_cm-1": 13, "speed_km_per_s": 2.9, "lifetime_ps": 800, "percent_of_heat": 2.9}, {"branch": 1, "at": "q = (1/17, 0, 1/5)", "equivalent_wavevectors": 4, "frequency_cm-1": 21, "speed_km_per_s": 2.9, "lifetime_ps": 370, "percent_of_heat": 2.7}, {"branch": 2, "at": "q = (1/17, 0, 1/5)", "equivalent_wavevectors": 4, "frequency_cm-1": 21, "speed_km_per_s": 2.9, "lifetime_ps": 260, "percent_of_heat": 2.0}, {"branch": 3, "at": "q = (0, 1/13, 1/5)", "equivalent_wavevectors": 4, "frequency_cm-1": 37, "speed_km_per_s": 5.3, "lifetime_ps": 67, "percent_of_heat": 1.6}], "heat_capacity_weighted_anharmonic_linewidth_percent_of_frequency": 1.1, "cubic_forces_at_classical_thermal_displacements_percent_of_harmonic": 17, "four_phonon_percent_of_heat_carrying_phonons_scattering": 8, "tunnelling_percent_of_conductivity": 1}, "ground_state": {"method": "r²SCAN+rVV10", "program": "dft", "energy_above_hull_meV_per_atom": 17, "magnetic_order": "none"}, "notes_on_the_results": {"notes": ["The conductivity would be 11% higher without four-phonon scattering, and unchanged in the relaxation-time approximation.", "Our own correction for the longest sound waves, which phono3py's mesh samples poorly, gives 10% of the conductivity.", "By the fitted force constants, the lowest optical mode at Γ is 111 cm⁻¹, moving the atoms mostly along a, with 94% of its kinetic energy on Sr; and the lowest mode of the waves that double the cell, at the zone-boundary point q = (0, 0, 1), is 69 cm⁻¹, moving the atoms mostly along b, with 80% of its kinetic energy on Sr and 20% on S (20% on S2). A mode can be low because its atoms are heavy, so these shares needn't show which atom is held most loosely.", "A separate calculation of its harmonic spectrum, by frozen waves, found no imaginary mode at its own wavevectors.", "The remaining notes are on the crystal's structure and ground state.", "Another structure of this formula, one from OQMD in space group P-3m1, lies 5 meV per atom below the crystal."]}, "run_times": {"this_property": ["Drawing of randomly displaced supercells: 2 s on 4 vCPUs (Intel Xeon).", "r²SCAN+rVV10 single point, 88 runs: from 4 s (30 atoms, 8 k-points) to 33 s (30 atoms, 32 k-points) on 16 vCPUs, summing to 13 min.", "r²SCAN+rVV10 single point, 72 runs: from 9 s (18 atoms, 18 k-points) to 28 s (24 atoms, 12 k-points) on 4 vCPUs, summing to 21 min.", "r²SCAN DFPT permittivity and Born charges with their ground state (6 atoms, 64 k-points, further k-points of its own for the field's response): 28 s on 4 vCPUs (Intel Xeon).", "phono3py and FourPhonon, phonon Boltzmann transport with three-phonon scattering and randomly sampled four-phonon processes, after a fit of force constants to given forces (6 atoms, 2,210 three-phonon q-points): 5.0 min on 16 vCPUs (AMD EPYC).", "Together these used 6.3 vCPU-hours."]}}